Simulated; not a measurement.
{"formula": "InPO4", "space_group": "Cmcm", "property": "point defect", "of": {"defect": "O vacancy", "site": ["O", "8f", 0, 0.2537, 0.0609]}, "method": {"name": "DD-RSH-CAM supercell at one k-point, with the atoms held where r²SCAN left them after a search in PBEsol, and corrected for its size", "program": "VASP 6.6.1, with our DFT code for the band gap and the permittivities, and pydefect 0.10.1 for the correction", "known_error": "Seven anion vacancies' levels were 0.2 eV from measured ones on average."}, "notes": ["The remaining notes are on the crystal's structure and ground state.", "The gap in r²SCAN is typically 20 to 30% too narrow, by our tests."], "caution": "Some of these results are doubtful; see the notes after them.", "structure": {"cell": {"a": 5.334, "b": 8.029, "c": 6.813}, "sites": [["In", "4a", 0, 0, 0], ["P", "4c", 0, 0.3528, 0.25], ["O", "8f", 0, 0.2537, 0.0609], ["O", "8g", 0.239, 0.4666, 0.25]], "relaxed_in": "r²SCAN", "starting_structure": "a measured one from the Crystallography Open Database"}, "values": {"host_band_gap_eV": 6.62, "stable_charges": [2, 1, 0], "further_charges_may_be_stable": true, "transition_levels": [{"charges": "+2/+1", "above_valence_band_eV": 3.03, "below_conduction_band_eV": 3.59}, {"charges": "+1/0", "above_valence_band_eV": 3.26, "below_conduction_band_eV": 3.37}]}, "ground_state": {"method": "r²SCAN", "program": "our DFT code", "energy_above_hull_meV_per_atom": 0, "magnetic_order": "none"}, "notes_on_the_results": {"notes": ["Charges from +2 to 0 were calculated, in a supercell of 96 atoms whose images lie 10.7 Å apart. There, at one mean-value k-point, away from Γ, VASP relaxed six defect structures with PBEsol, and then, with r²SCAN, the best at each charge that the defect held. A relaxation stops, often at its first step in the second functional, once it is predicted to gain under 4 meV more in the first or 8 meV in the second, and that gain is counted. One that runs out of steps may have up to 50 meV left. The size correction (after Kumagai and Oba) uses a static permittivity of 6.1 to 11.8 by axis. Of two sites it is on the one that is lowest at a charge of +2, by 0.21 eV in PBEsol. Its other charges were started only there, and on another site its levels may differ.", "VASP then ran DD-RSH-CAM on three of the defect's structures and on the perfect cell, with the atoms held. Those are the states that were stable in r²SCAN or might become so, and the hybrid hasn't tested any other charge. The valence-band top is the perfect cell's highest level, moved by r²SCAN's step from its k-point to the true top, and the gap of 6.6 eV is DD-RSH-CAM's by our DFT code. DD-RSH-CAM's share of exact exchange falls from 100% at short range to 33% at long range, which is the inverse of the crystal's electronic permittivity, and is half way between at 0.3 Å.", "As the Fermi level rises through the gap, the defect's charge goes from +2 to +1, then 0. (+2/+1) lies 3.03 eV above the valence-band top and 3.59 eV below the conduction-band bottom. (+1/0) lies 3.26 eV above the valence-band top and 3.37 eV below the conduction-band bottom. No negative state was found to be stable in the gap.", "Counting from the valence-band top, the study from r²SCAN's energies, in HSE06's gap of 4.5 eV, has (+2/+1) at 1.50 eV; (+1/0) at 1.77 eV. That puts (+2/+1) 2.96 eV and (+1/0) 2.69 eV below HSE06's conduction-band bottom.", "At a charge of +2, its nearest P (at first 1.51 Å away) moves about 0.55 Å outwards. At a charge of +1, with one unpaired electron and 60% of the atoms' spin on one P and one O, its nearest P (at first 1.51 Å away) moves about 0.05 Å outwards. At a charge of 0, its nearest P (at first 1.51 Å away) moves about 0.2 Å inwards.", "At a charge of +1, DD-RSH-CAM leaves a force of 0.9 eV/Å, net of any in the perfect cell, on an atom, so that state might gain up to some tenths of an eV by relaxing.", "No run was made at a negative charge, since the search stops where PBEsol shows no level of the defect's own for more electrons, so such a state isn't ruled out.", "The study in r²SCAN has these doubts, which the hybrid hasn't tested. At a charge of +2, the P that has lost its O may regain a fourth bond by sharing an anion from nearby. Two thirds of such vacancies relaxed to that form in our runs, but no starting structure had it, and this one may have missed it. Of eight that missed it and were repeated in a larger supercell, two reached it there, in zircon-type YVO₄ and ScVO₄, and their energies fell by 1.7 and 1.0 eV. So here the energy at +2 may be too high, and a level too low or missing.", "The charge +1 is stable by only 0.11 eV, which is within this method's error, so it may not be stable at all. In our tests on nine oxides of Zn, Cd or main-group metals, DD-RSH-CAM's gap was always wider than the measured one, by 0.7 eV on average. So this gap may be too wide, and levels may lie nearer one edge or both than is given."]}, "run_times": {"this_property": ["Our DFT code, r²SCAN DFPT permittivity and Born charges with their ground state (12 atoms, 60 k-points, further k-points of its own for the field's response): 13 s on 16 vCPUs (AMD EPYC).", "Our DFT code, RPA@r²SCAN dielectric matrix at one q-point with its ground state (12 atoms, 4 k-points, 1,310 empty bands, 150 eV screening cutoff): 22 s on 16 vCPUs (AMD EPYC).", "Our DFT code, DD-RSH-CAM single point (12 atoms, 48 k-points): 19 s on 16 vCPUs (Intel Xeon).", "Our DFT code, DD-RSH-CAM's screened stand-in single point with band energies (12 atoms, 48 k-points, bands at 1 k-point): 28 s on 16 vCPUs (AMD EPYC).", "Our DFT code, r²SCAN single point (12 atoms, 60 k-points): 4 s on 4 vCPUs (AMD EPYC).", "Our DFT code, HSE06 single point with band energies (12 atoms, 48 k-points, bands at 1 k-point): 19 s on 16 vCPUs (AMD EPYC).", "Our DFT code, r²SCAN single point with band energies (12 atoms, 180 k-points, bands at 4 k-points): 6 s on 4 vCPUs (AMD EPYC).", "Our DFT code, r²SCAN DFPT Γ-point phonons, permittivity and Born charges with their ground state (12 atoms, 60 k-points, further k-points of its own for the field's response): 15 s on 16 vCPUs (AMD EPYC).", "pydefect, finite-size charge corrections, 9 runs: 2 to 4 s each on 4 vCPUs (AMD EPYC), summing to 23 s.", "Its runs, timed or not, include those on the perfect crystal, and the semilocal search for the defect's structures."]}}